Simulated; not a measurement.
{"formula": "ScCoAl2", "space_group": "Pnma", "property": "plasma frequency and Fermi velocity", "method": {"name": "r²SCAN", "program": "The DFT code and BoltzTraP2 26.3.1", "known_error": "In our tests on 28 metals, its plasma frequencies missed the measured ones by 13% in the median and were mostly too high, most of all in the magnets Fe and FeSn, at 1.7 and 2.6 times the measured."}, "notes": ["BoltzTraP2 interpolated the bands from 520 irreducible k-points. The sums over the Fermi surface are at 300 K, without spin–orbit coupling. The plasma frequency is Drude's, unscreened. All electrons are taken to have one mean free path λ, which isn't calculated. Correlations that make electrons heavier are left out.", "The remaining notes are on the crystal's structure and ground state.", "r²SCAN puts the magnetic metals Cr, Fe and Co too low in energy beside many of their compounds, so one that has been made can seem unstable, most of all where that element is among its competing phases."], "structure": {"cell": {"a": 14.024, "b": 6.885, "c": 5.176}, "sites": [["Sc", "4c", 0.0993, 0.25, 0.2414], ["Sc", "4c", 0.3651, 0.25, 0.9574], ["Co", "4c", 0.1911, 0.25, 0.7079], ["Co", "4c", 0.4253, 0.25, 0.4875], ["Al", "8d", 0.0413, 0.0572, 0.7567], ["Al", "8d", 0.2134, 0.5482, 0.9392]], "relaxed_in": "r²SCAN", "starting_structure": "a calculated one from the Alexandria database"}, "values": {"plasma_frequency_eV": 1.4, "rms_fermi_velocity_1e5_m_per_s": 1.87, "resistivity_times_mean_free_path_1e-16_ohm_m2": 51.3, "lowest_plasma_frequency_eV": 0.93, "highest_plasma_frequency_eV": 2.0, "resistivity_times_mean_free_path_along_best_axis_1e-16_ohm_m2": 27.1, "resistivity_times_mean_free_path_along_worst_axis_1e-16_ohm_m2": 98.9}, "ground_state": {"method": "r²SCAN", "program": "dft", "energy_above_hull_meV_per_atom": 15, "magnetic_order": "none"}, "notes_on_the_results": {"notes": ["The plasma frequency is 2.00 eV along c, 1.01 along b and 0.93 along a, with a root mean square of 1.40. On their own k-mesh, these sums have 0.34 states per eV and atom at the Fermi level.", "The resistivity times λ is 27.1 × 10⁻¹⁶ Ω m² along c, 87.4 along b and 98.9 along a, with a harmonic mean of 51.3."]}, "run_times": {"this_property": ["r²SCAN single point with band energies, 7 runs (32 atoms, 100 k-points): from 13 s (bands at 40 k-points) to 1.9 min (bands at 210 k-points) on 16 vCPUs, summing to 9.2 min.", "BoltzTraP2, band interpolation and Boltzmann transport, 4 runs (32 atoms): from 2 s (14 bands, 40 irreducible k-points) to 4 s (14 bands, 520 irreducible k-points) on 4 vCPUs (Intel Xeon), summing to 11 s.", "Together these used 2.5 vCPU-hours."]}}